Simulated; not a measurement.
{"formula": "Cs2HgSn3S8", "space_group": "P2_12_12_1", "property": "the gap in a hybrid made for molecules, with unscreened exchange at long range", "method": {"name": "a long-range corrected hybrid, starting from the crystal as relaxed in r²SCAN+rVV10", "program": "dft", "settings": {"hybrid": "CAM-B3LYP"}, "run_in": "CAM-B3LYP", "as_run": ["The DFT code calculated the crystal as relaxed in r²SCAN+rVV10, with no atom moved, in CAM-B3LYP, which has 19% exact exchange at short range and 65% at long range, with parameters fitted to molecules."], "in_general": "CAM-B3LYP (Yanai et al., 2004) and LC-ωPBE (Vydrov and Scuseria, 2006) lack a crystal's screening. Spin–orbit coupling and zero-point motion are left out. Allowing for those, in our tests CAM-B3LYP's gaps were 1 to 3 eV too wide in semiconductors and main-group oxides, and LC-ωPBE's 4 to 5, reaching 5 and 7 with partly filled d shells. CAM-B3LYP was within about 1 eV in alkali halides and alkaline-earth fluorides. The DFT code gives the levels and the moments. Our own scripts find the band edges, taking levels between the k-mesh's points from a like hybrid of shorter range."}, "notes": ["The DFT code calculated the crystal as relaxed in r²SCAN+rVV10, with no atom moved, in CAM-B3LYP, which has 19% exact exchange at short range and 65% at long range, with parameters fitted to molecules."], "structure": {"cell": {"a": 7.676, "b": 12.216, "c": 17.966}, "sites": [["Cs", "4a", 0.2353, 0.1836, 0.1594], ["Cs", "4a", 0.2468, 0.1297, 0.5515], ["Hg", "4a", 0.0262, 0.9956, 0.3488], ["Sn", "4a", 0.0147, 0.4787, 0.653], ["Sn", "4a", 0.2318, 0.4242, 0.9845], ["Sn", "4a", 0.2364, 0.4487, 0.322], ["S", "4a", 0.0059, 0.1013, 0.7385], ["S", "4a", 0.0018, 0.614, 0.5518], ["S", "4a", 0.0246, 0.8815, 0.2283], ["S", "4a", 0.0334, 0.8687, 0.4617], ["S", "4a", 0.2305, 0.8625, 0.8528], ["S", "4a", 0.2316, 0.6282, 0.1594], ["S", "4a", 0.2365, 0.6178, 0.9506], ["S", "4a", 0.2421, 0.6422, 0.3575]], "relaxed_in": "r²SCAN+rVV10", "starting_structure": "a measured one from the Crystallography Open Database"}, "values": {"band_gap_by_CAM-B3LYP_in_eV": 5.23}, "notes_on_the_results": {"notes": ["Band gap (CAM-B3LYP): 5.23 eV, direct, at Γ. r²SCAN+rVV10's own gap is 1.99 eV, and direct."]}, "run_times": {"this_calculation": ["CAM-B3LYP single point (56 atoms, 4 k-points): 15 min on 32 vCPUs (Intel Xeon).", "The DFT code, double-range-separated hybrid single point with band energies (56 atoms, 4 k-points, bands at 6 k-points): 59 min on 32 vCPUs (AMD EPYC).", "Together these used 40 vCPU-hours."]}}